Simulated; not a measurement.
{"formula": "Sr3Cu2Sn7", "space_group": "Cmmm", "property": "optical response and colour of a metal", "method": {"name": "r²SCAN", "program": "dft", "known_error": "In our tests on 21 metals, its reflectance near 633 nm missed the measured one by 4 percentage points in the median, but by 19 to 28 in copper, TiN and AuAl₂, and in an earlier test by 38 in VN."}, "notes": ["The spectrum is that of independent particles, without local fields or spin–orbit coupling. The free electrons' damping isn't calculated, but taken as 0.1 eV. The transitions between bands are smeared by 0.1 eV, and their lifetimes, which would smooth peaks and dips, are left out.", "A reflectance is a flat surface's at normal incidence, and the colour is that of its mirror reflection in daylight. They and ε are means over polarisations. The film is free-standing and has that mean ε, and the sunlight is AM1.5G. The sphere is far smaller than the wavelength, and a value for a range is a mean over photon energy.", "The lowest plasmon is taken as the first energy at which ε₁ rises through zero with an ε₂ under 2, or under 5 if that zero is sharp. The strongest peak of energy loss can lie far higher. Over 8 eV ε₁ often grazes zero, so the plasmon can be many eV wide, and another zero could have counted. Its energy hasn't been tested against measurement.", "The remaining notes are on the crystal's structure and ground state.", "r²SCAN puts grey tin, the reference for Sn, about 0.1 eV per atom too far below white tin, the metal (against the real difference in Mehl et al., arXiv:2010.07168). So a metal's formation energy can be about 0.1 eV too high for each Sn atom, as our fit to measured intermetallics also finds, with a wide scatter. That changes its energy above the hull only where elemental Sn is a competing phase."], "values": {"unscreened_plasma_energy_of_free_electrons_eV": 3.77, "least_unscreened_plasma_energy_over_polarisations_eV": 2.56, "polarisation_of_plasmon_and_onset": "along a", "lowest_plasmon_eV": 12.19, "interband_onset_eV": null, "reflectance_percent": {"450 nm": 54, "550 nm": 59, "633 nm": 63, "650 nm": 64}, "permittivity_at_633_nm": {"ε1": -7.7, "ε2": 18}, "interband_ε2": {"0.5 eV": 111, "0.75 eV": 67, "1 eV": 40, "1.25 eV": 30, "1.5 eV": 22, "2 eV": 17, "3 eV": 13, "5 eV": 4.9}, "plasmonic_quality_−ε1/ε2_at_633_nm": 0.43, "colour_CIELAB": {"L*": 82, "a*": 2, "b*": 4, "C*": 5}, "sunlight_absorbed_by_an_opaque_piece_percent": 34, "daylight_through_a_10_nm_film_percent": 27, "width_of_hyperbolic_range_eV": 0.0, "absorption_of_a_small_sphere_in_water_um2_per_um3": {"400 to 700 nm": 18, "700 to 1350 nm": 4.3}, "mean_interband_ε2_from_800_to_2500_nm": 50}, "structure": {"cell": {"a": 4.675, "b": 28.634, "c": 4.762}, "sites": [["Sr", "2a", 0, 0, 0], ["Sr", "4j", 0, 0.317, 0.5], ["Cu", "4i", 0, 0.1308, 0], ["Sn", "2c", 0.5, 0, 0.5], ["Sn", "4i", 0, 0.2207, 0], ["Sn", "4i", 0, 0.4125, 0], ["Sn", "4j", 0, 0.0868, 0.5]], "relaxed_in": "r²SCAN", "starting_structure": "a calculated one from the Alexandria database"}, "ground_state": {"method": "r²SCAN", "program": "dft", "energy_above_hull_meV_per_atom": 46, "magnetic_order": "none"}, "notes_on_the_results": {"notes": ["The free electrons' plasma energy is 3.77 eV (4.5 along a, 2.6 along b and 4.0 along c). The plasmon is given for light polarised along a, where the crystal conducts best. With the transitions between bands, the lowest plasmon lies at 12.19 eV, where that polarisation's ε₁ rises through zero and ε₂, with the free electrons' part, is 0.32.", "For light polarised along a, the ε₂ of the transitions between bands is already over 1 at 0.3 eV, the lowest energy that is looked at, so no onset is given. A clear window, in which it stays under 1 just above the plasmon, is looked for only where the plasmon lies under 5 eV.", "At 633 nm, depending on the polarisation, it reflects 66% along a, 58% along b and 66% along c, a contrast of 8 points.", "The absorption of a small sphere of it in water has no strong, clear peak between 0.5 and 5 eV, but rises to 107 μm² per μm³ by 5 eV. The sphere's plasmon needs ε₁ near −3.5 and a small ε₂.", "From 0.77 eV to 1.10 eV, ε₁ is negative for one polarisation and positive for another. But to count as hyperbolic it has to be larger in size than ε₂ in both, and no such range is 0.05 eV wide. Within that stretch it comes nearest at 0.92 eV, where ε is −45 + 48i along a, 7.6 + 43i along b and −53 + 45i along c."]}, "run_times": {"this_property": ["r²SCAN single point with independent-particle optics (12 atoms, 243 k-points, 187 bands, k·p interpolation between the k-points): 5.2 min on 4 vCPUs (AMD EPYC)."]}}